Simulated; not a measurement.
{"molecule": "TaF", "what": "The cross section and rate for the ionisation of tantalum monofluoride by electrons, with its polarisability, in the gas", "formula": "FTa", "about": "Each species is calculated as one molecule in vacuum, in its lowest form found. Molecules are chosen to fill series, and some have never been made.", "series": ["The ions of MF, in the gas", "The ions of TaX, in the gas", "The ions of TaOₙF, in the gas", "The ions of TaHₙF, in the gas", "The ions of TaFₙ, in the gas", "The ions of TaFClₙ, in the gas"], "method": {"structure": "The lowest form found of the neutral, a triplet, from starts that the learned potential OrbMol-v2 proposed. It was relaxed in ωB97X-D3(BJ), in PySCF.", "cross_section": "The binary-encounter-Bethe (BEB) model of Kim and Rudd (Phys. Rev. A 50, 3954), a formula with no fitted constant, on the binding and kinetic energies of Hartree–Fock orbitals from PySCF 2.15.1. Those are in def2-TZVP. The level with the largest share (85%) of the orbital that ωB97X-D3(BJ)'s ion lacks is moved to ωB97M-V's vertical ionisation energy, as is any that lies above that, and the others keep Hartree–Fock's energies, which are often too deep. The rates depend strongly on those levels, so they're rougher than the peak. It's the total over all the ions that a collision gives, but leaves out excitation followed by autoionisation. Orbitals of like energies are listed together. Atoms beyond Ne have that basis uncontracted, and SBKJC core potentials, after Huo and Kim (Chem. Phys. Lett. 319, 576). Ionisation from those cores is left out.", "on_G₀W₀'s_levels": "The same sum, on ωB97X-D3(BJ)'s orbitals in that basis, with their binding energies from PySCF's G₀W₀ (density-fitted, by analytic continuation), and with no level moved. Each estimates a band of the photoelectron spectrum, without spin–orbit coupling, though beyond about 20 eV a real band often breaks up into satellites. Levels that DFT puts deeper than 40 eV only keep DFT's energies, and are marked so. A level's make-up is Löwdin's, in the free atoms' orbitals. Each spin has levels of its own, which only roughly stand for the ion's multiplets.", "dipole_and_polarisability": "ωB97M-V without its VV10 term, in PySCF, with all electrons in x2c-TZVPPall and diffuse functions. The polarisability is the electronic part alone, from the dipole in small static fields."}, "checks_against_measurements": ["On 1 measured peak cross section of a transition metal's compound, BEB on Hartree–Fock's levels is off by 0.30 Å² (2.0%), but that is too few to judge. BEB on G₀W₀'s levels is off by 9.7%.", "The rates, and the cross sections away from the peak, aren't checked.", "On 23 measured first photoelectron bands of transition metals' compounds (mostly closed shells), G₀W₀ is off by a mean of 0.25 eV (2.6%) and at most 0.7 eV, which passes the limit of 5% that was set beforehand. Their deeper levels aren't checked.", "On 16 measured polarisabilities (of hydrides, halides, three metallocenes and OsO4), ωB97M-V is off by a mean of 0.31 Å³ (3.6%), which passes the limit of 6% that was set beforehand, as do its trends. It had no case like this one, so this counts as unchecked."], "doubts": ["Some of these results are doubtful; see the notes after them."], "vertical_ionisation_energy_eV": {"ωB97M-V": 7.79, "PBE0-D3(BJ)": 7.51, "r²SCAN-D4": 7.38, "B2GP-PLYP-D3(BJ)": 7.62, "CCSD(T)": 7.75}, "Hartree–Fock_orbitals_[binding_eV,kinetic_eV,electrons]": [[6.8, 10.8, 1, "moved to the ionisation energy"], [8.9, 20.0, 1], [9.5, 40.0, 2], [17.9, 79.8, 4], [18.7, 83.8, 2], [41.9, 104.6, 2], [47.3, 47.7, 2], [50.8, 49.5, 2], [51.7, 45.7, 2], [87.6, 36.2, 1], [89.7, 35.5, 1], [715.5, 1013.4, 2]], "BEB_cross_section_Å²": {"8 eV": 0.0435, "10 eV": 0.663, "12 eV": 1.53, "15 eV": 2.57, "20 eV": 3.8, "30 eV": 5.3, "50 eV": 6.17, "70 eV": 6.28, "100 eV": 6.01, "200 eV": 4.79, "500 eV": 2.88, "1000 eV": 1.77}, "its_peak": {"eV": 65, "Å²": 6.29}, "BEB_rate_coefficient_for_Maxwellian_electrons_m³_per_s": {"kT = 2 eV": {"value": 7.3e-16, "with_the_methods'_highest_and_lowest_ionisation_energies": [7.3e-16, 8.8e-16]}, "kT = 3 eV": {"value": 3.9e-15, "with_the_methods'_highest_and_lowest_ionisation_energies": [3.9e-15, 4.4e-15]}, "kT = 5 eV": {"value": 1.7e-14, "with_the_methods'_highest_and_lowest_ionisation_energies": [1.7e-14, 1.8e-14]}, "kT = 10 eV": {"value": 6.2e-14, "with_the_methods'_highest_and_lowest_ionisation_energies": [6.2e-14, 6.5e-14]}}, "on_G₀W₀'s_levels": {"G₀W₀_levels_[binding_eV,kinetic_eV,electrons,make-up]": [[7.2, 12.5, 1, "89% Ta 6s"], [7.8, 39.8, 2, "97% Ta 5d"], [8.5, 16.7, 1, "81% Ta 6s"], [15.9, 80.6, 4, "92% F 2p"], [16.7, 84.6, 2, "88% F 2p"], [36.4, 108.2, 2, "88% F 2s"], [44.1, 47.3, 2, "100% Ta 5p", "DFT's"], [46.2, 46.8, 4, "97% Ta 5p", "DFT's"], [79.9, 36.5, 2, "100% Ta 5s", "DFT's"], [674.3, 1012.9, 2, "100% F 1s", "DFT's"]], "BEB_cross_section_Å²": {"8 eV": 0.228, "10 eV": 1.34, "12 eV": 2.39, "15 eV": 3.58, "20 eV": 5.1, "30 eV": 6.73, "50 eV": 7.6, "70 eV": 7.62, "100 eV": 7.21, "200 eV": 5.65, "500 eV": 3.35, "1000 eV": 2.04}, "its_peak": {"eV": 60, "Å²": 7.67}, "BEB_rate_coefficient_for_Maxwellian_electrons_m³_per_s": {"kT = 2 eV": 1.3e-15, "kT = 3 eV": 6.1e-15, "kT = 5 eV": 2.4e-14, "kT = 10 eV": 8.2e-14}, "agreement": "Its first level, at 7.23 eV, is 5% below ωB97M-V's vertical ionisation energy without its spin–orbit shift. Its peak is 22% above that on Hartree–Fock's levels, and its rate at kT = 3 eV is 58% above theirs."}, "in_ωB97M-V": {"dipole_moment_D": 1.43, "mean_polarisability_Å³": 10.8}, "atoms_in_ωB97X-D3(BJ)_Å": "Ta 0.000 0.000 0.000; F -1.531 0.567 0.814", "notes_on_the_results": {"doubts": ["The spin–orbit shift, which is only rough for a transition metal's ions, is 0.18 eV for the vertical ionisation energy.", "In the reference determinant of CCSD(T), TaF is a mixture of spins (⟨S²⟩ is 2.16, against 2.00 for a pure triplet), which makes CCSD(T) and B2GP-PLYP-D3(BJ) less sure."]}, "run_times": ["ωB97X-D3(BJ) relaxations of a neutral species, with its vibrations, and its single points in four functionals and with spin–orbit coupling, and its ions at that structure, its Hartree–Fock orbitals and its dipole in small fields, in PySCF (2 atoms): 427 s on 4 vCPUs (AMD EPYC).", "ωB97X-D3(BJ) single points of a neutral and its cation, with the neutral's Hartree–Fock orbitals and G0W0 levels, in PySCF (2 atoms): 27 s on 4 vCPUs (AMD EPYC)."]}